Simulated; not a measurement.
{"formula": "Y6AsTe3Se2", "space_group": "C2/m", "property": "Bader charges", "method": {"name": "r²SCAN+rVV10, with Bader's analysis of the density", "program": "our DFT code", "known_error": "In our tests on over 100 crystals, our DFT code's and VASP's mean charges of an element differed by 0.01 e in the median, and by about 0.3 e at most, in perchlorates, where our DFT code's match a calculation with all the electrons."}, "notes": ["A Bader charge is not an oxidation state: in a salt it's usually smaller, and in an alloy it also counts how the atoms share the space.", "Our own script averages the atoms' charges, and gives any maximum of the density on a bond between two like atoms of a non-metal or metalloid to those atoms.", "Electrons between the atoms, as in an electride, count as an atom's unless the density has a maximum there.", "The values leave out spin–orbit coupling."], "structure": {"cell": {"a": 7.238, "b": 12.52, "c": 7.405, "beta": 109}, "sites": [["Y", "4i", 0.2551, 0, 0.7839], ["Y", "8j", 0.2355, 0.1638, 0.2151], ["As", "2a", 0, 0, 0], ["Te", "2d", 0, 0.5, 0.5], ["Te", "4h", 0, 0.1684, 0.5], ["Se", "4g", 0, 0.3337, 0]], "relaxed_in": "r²SCAN+rVV10", "starting_structure": "a calculated one from the Alexandria database"}, "values": {"mean_charges_e": {"Y": 1.67, "As": -2.18, "Te": -1.47, "Se": -1.72}, "mean_basin_volumes_Å3": {"Y": 16.6, "As": 33.7, "Te": 40.1, "Se": 31.9}}, "ground_state": {"method": "r²SCAN+rVV10", "program": "our DFT code", "energy_above_hull_meV_per_atom": 23, "magnetic_order": "none"}, "run_times": {"this_property": ["Our DFT code, r²SCAN+rVV10 single point with Bader charges (12 atoms, 288 k-points): 30 s on 16 vCPUs (AMD EPYC)."]}}